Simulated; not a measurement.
{"formula": "SnGeSe2", "space_group": "Pmn2_1", "property": "phonon spectrum", "method": {"name": "harmonic phonons by finite displacements in r²SCAN+rVV10", "program": "The DFT code for the forces and phonopy 4.13 for the interpolation, with our own scripts for the force constants and sums", "known_error": "In our tests of r²SCAN on insulators without moments, the highest optical frequency at Γ, without any longitudinal shift, was typically 1.3% from the measured one (91 crystals) and the entropy at 298 K 1.2% (62), with nine in ten within about 6 and 4%, but one soft polar mode was 30% too low."}, "notes": ["The force constants are from frozen waves at 8 distinct wavevectors, on a superlattice that is at least 7 Å across.", "The LO–TO splitting is from Born charges and ε∞ found by perturbation theory with r²SCAN.", "The optical frequencies at Γ are without the shift of the longitudinal modes.", "The sums over the modes are given whether or not the crystal survives to each temperature, and leave out anharmonicity and thermal expansion.", "An instability between the calculated wavevectors could be missed, as could a weak one to a uniform strain.", "The Debye temperature is that of a Debye spectrum with the same mean frequency, and can lie far from the usual one, which rests on the sound waves.", "The dispersion's lines are in the reciprocal axes of the conventional cell, and run from Γ up to the wave that doubles the primitive cell. A point with * is interpolated, which is least sure for the lowest branches, and can make a real mode imaginary. At ζ = 0 the longitudinal modes have their shift for that direction. On a superlattice under 10 Å across, a low mode with * can be off by half or more, as one was in our test of HfVGe. Here the interpolation may well make the lowest modes too soft.", "A negative frequency is an imaginary one.", "Wavevectors q are in the reciprocal axes of the conventional cell.", "The values leave out spin–orbit coupling."], "caution": "Some of these results are doubtful; see the notes after them.", "values": {"has_imaginary_modes": false, "highest_frequency_cm-1": 231, "optical_frequencies_at_gamma_cm-1": [36, 38, 55, 56, 67, 70, 77, 87, 98, 130, 145, 150, 150, 151, 151, 154, 168, 177, 194, 195, 221], "highest_longitudinal_frequency_at_gamma_cm-1": 231, "frequencies_at_zone_boundary_cm-1": {"q = (0, 1/2, 0)": [23, 25, 26, 28, 36, 43, 55, 70, 71, 77, 88, 98, 130, 146, 151, 151, 151, 154, 163, 178, 190, 195, 197, 231], "q = (0, 0, 1/2)": [43, 43, 51, 51, 56, 56, 62, 62, 83, 83, 96, 96, 148, 148, 152, 152, 159, 159, 184, 184, 193, 193, 216, 216], "q = (0, 1/2, 1/2)": [44, 44, 49, 49, 56, 56, 62, 62, 85, 85, 94, 94, 151, 151, 152, 152, 159, 159, 184, 184, 193, 193, 216, 216], "q = (1/2, 0, 1/2)": [50, 50, 55, 55, 64, 64, 73, 73, 82, 82, 115, 115, 134, 134, 150, 150, 157, 157, 161, 161, 173, 173, 190, 190], "q = (1/2, 1/2, 1/2)": [51, 51, 56, 56, 63, 63, 72, 72, 83, 83, 115, 115, 135, 135, 152, 152, 157, 157, 164, 164, 172, 172, 190, 190], "q = (1/2, 0, 0)": [54, 54, 62, 62, 74, 74, 95, 95, 97, 97, 105, 105, 146, 146, 163, 163, 167, 167, 177, 177, 189, 189, 193, 193], "q = (1/2, 1/2, 0)": [54, 54, 62, 62, 74, 74, 94, 94, 99, 99, 105, 105, 147, 147, 163, 163, 167, 167, 176, 176, 190, 190, 194, 194]}, "dispersion_cm-1": {"(ζ, 0, 0)": {"ζ = 0": [0, 0, 0, 36, 38, 55, 56, 67, 70, 77, 87, 98, 141, 145, 150, 151, 151, 154, 168, 177, 194, 194, 195, 221], "ζ = 1/8*": [-11, 18, 37, 44, 50, 53, 67, 67, 68, 81, 89, 97, 144, 148, 151, 155, 156, 157, 169, 178, 189, 192, 195, 218], "ζ = 1/4*": [13, 37, 51, 57, 64, 69, 71, 72, 82, 86, 93, 110, 144, 149, 155, 159, 163, 170, 170, 180, 182, 186, 195, 209], "ζ = 3/8*": [40, 50, 59, 63, 71, 72, 86, 87, 93, 94, 96, 117, 144, 148, 161, 161, 167, 169, 173, 177, 184, 187, 194, 201], "ζ = 1/2": [54, 54, 62, 62, 74, 74, 95, 95, 97, 97, 105, 105, 146, 146, 163, 163, 167, 167, 177, 177, 189, 189, 193, 193]}, "(0, ζ, 0)": {"ζ = 0": [0, 0, 0, 36, 38, 55, 56, 68, 70, 77, 87, 100, 130, 145, 150, 150, 151, 154, 164, 177, 190, 194, 196, 231], "ζ = 1/8*": [7, 7, 11, 35, 37, 55, 55, 68, 71, 77, 87, 99, 130, 145, 150, 150, 151, 154, 163, 177, 190, 194, 196, 231], "ζ = 1/4*": [13, 14, 21, 33, 35, 52, 55, 69, 71, 77, 87, 99, 130, 145, 150, 151, 151, 154, 163, 177, 190, 194, 196, 231], "ζ = 3/8*": [19, 21, 29, 30, 32, 47, 55, 70, 71, 77, 88, 98, 130, 145, 151, 151, 151, 154, 163, 177, 190, 195, 197, 231], "ζ = 1/2": [23, 25, 26, 28, 36, 43, 55, 70, 71, 77, 88, 98, 130, 146, 151, 151, 151, 154, 163, 178, 190, 195, 197, 231]}, "(0, 0, ζ)": {"ζ = 0": [0, 0, 0, 36, 38, 55, 56, 67, 72, 77, 88, 98, 130, 145, 150, 150, 151, 154, 168, 170, 180, 195, 211, 221], "ζ = 1/8*": [19, 21, 21, 38, 40, 51, 55, 73, 74, 76, 86, 98, 133, 147, 150, 150, 151, 155, 171, 174, 182, 195, 211, 221], "ζ = 1/4*": [34, 36, 39, 45, 45, 46, 57, 73, 73, 83, 85, 98, 139, 148, 149, 150, 154, 158, 177, 179, 188, 194, 212, 220], "ζ = 3/8*": [40, 44, 46, 50, 51, 53, 58, 68, 78, 85, 90, 98, 147, 148, 149, 153, 157, 159, 182, 183, 192, 194, 214, 219], "ζ = 1/2": [43, 43, 51, 51, 56, 56, 62, 62, 83, 83, 96, 96, 148, 148, 152, 152, 159, 159, 184, 184, 193, 193, 216, 216]}}, "density_of_states": {"bin_width_cm-1": 20, "percent_of_modes": [1, 5, 14, 13, 13, 4, 1, 17, 16, 12, 4, 0]}, "mean_frequency_cm-1": 119, "mean_frequency_by_element_cm-1": {"Sn": 93, "Ge": 126, "Se": 129}, "debye_temperature_of_the_mean_frequency_K": 229, "widest_gap_cm-1": 12, "branch_groups": [{"branches": 12, "range_cm-1": [0, 118], "kinetic_energy_percent": {"Se": 40, "Sn": 34, "Ge": 26}}, {"branches": 12, "range_cm-1": [130, 231], "kinetic_energy_percent": {"Se": 60, "Ge": 24, "Sn": 16}}], "zero_point_energy_meV_per_atom": 22.2, "vibrational_free_energy_meV_per_atom": {"50 K": 21, "100 K": 14, "200 K": -13, "298 K": -52, "600 K": -215, "1000 K": -492}, "vibrational_entropy_J_per_K_mol_atoms": {"50 K": 7.5, "100 K": 18.3, "200 K": 33.2, "298 K": 42.6, "600 K": 59.8, "1000 K": 72.5}, "isochoric_heat_capacity_J_per_K_mol_atoms": {"50 K": 11.4, "100 K": 19.2, "200 K": 23.2, "298 K": 24.1, "600 K": 24.7, "1000 K": 24.9}, "isochoric_specific_heat_at_298_K_J_per_g_K": 0.276, "mean_on_site_force_constant_N_per_m": {"Sn": 77, "Ge": 82, "Se": 90}, "rms_displacement_along_one_axis_at_298_K_Å": null, "rms_displacement_along_one_axis_at_0_K_Å": null, "rms_displacement_by_axis_at_298_K_Å": null}, "structure": {"cell": {"a": 3.957, "b": 11.177, "c": 4.582}, "sites": [["Sn", "2a", 0, 0.1385, 0], ["Ge", "2a", 0, 0.6231, 0.2657], ["Se", "2a", 0, 0.4015, 0.4047], ["Se", "2a", 0, 0.8943, 0.9075]], "relaxed_in": "r²SCAN+rVV10", "starting_structure": "a calculated one from the Open Quantum Materials Database"}, "ground_state": {"method": "r²SCAN+rVV10", "program": "dft", "energy_above_hull_meV_per_atom": 23, "magnetic_order": "none"}, "notes_on_the_results": {"notes": ["No mode is imaginary at the wavevectors that were calculated. Between them the interpolation dips to 11i cm⁻¹ in a few modes, which is probably its own error. Calculated directly at q = (1/6, 0, 0), where it gave 11i, the lowest mode is 25 cm⁻¹.", "The zone's boundary is listed only where a wave doubles the cell. The softest mode there has 62% of its kinetic energy on Sn and 38% on Se, and moves the atoms mostly along a.", "The displacements are unsettled and may be far off, and the sums at 50 to 200 K are less sure than the rest, since they rest on the longest waves, which the interpolation makes too soft.", "The remaining notes are on the crystal's structure and ground state.", "At its size, the gap in r²SCAN+rVV10 is typically 20 to 40% too narrow, by our tests, and can be under half the real one."]}, "run_times": {"this_property": ["r²SCAN+rVV10 single point, 2 runs (8 atoms, 288 k-points): 34 s each on 4 vCPUs (Intel Xeon).", "r²SCAN+rVV10 single point, 71 runs: from 15 s (8 atoms, 288 k-points) to 5.2 min (48 atoms, 48 k-points) on 16 vCPUs, summing to 62 min.", "r²SCAN DFPT permittivity and Born charges with their ground state (8 atoms, 120 k-points, 360-point k-mesh for the density and further k-points of its own for the field's response): 2.6 min on 16 vCPUs (Intel Xeon).", "phonopy, phonon spectrum and thermal properties from given force constants (8 atoms): 3 s on 4 vCPUs (Intel Xeon).", "phonopy, phonon density of states from given force constants (8 atoms): 3 s on 4 vCPUs (Intel Xeon).", "phonopy, phonon dispersion from given force constants (8 atoms): 3 s on 4 vCPUs (Intel Xeon).", "Together these used 17 vCPU-hours."]}}